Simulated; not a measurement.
{"formula": "YRuIrGe2", "space_group": "I-4m2", "property": "band gap", "method": {"name": "HSE06, without phonons or spin–orbit coupling", "program": "dft", "known_error": "In our tests HSE06 closed several narrow gaps, of up to 0.3 eV, and an optical one of 0.75 eV. A zero can also be false where the real crystal has a lower symmetry."}, "structure": {"cell": {"a": 4.193, "c": 9.994}, "sites": [["Y", "2a", 0, 0, 0], ["Ru", "2c", 0, 0.5, 0.25], ["Ir", "2d", 0, 0.5, 0.75], ["Ge", "4e", 0, 0, 0.3739]], "relaxed_in": "r²SCAN", "starting_structure": "a calculated one from the Alexandria database"}, "values": {"band_gap_eV": 0.0, "band_gap_with_spin_orbit_eV": null}, "ground_state": {"method": "r²SCAN", "program": "dft", "energy_above_hull_meV_per_atom": 0, "band_gap_eV": 0.0, "band_gap_with_spin_orbit_eV": 0.0, "magnetic_order": "none"}, "notes_on_the_results": {"notes": ["HSE06 with spin–orbit coupling wasn't run, since so plain a metal would have no gap with it either."]}, "run_times": {"this_property": ["HSE06 single point with band energies (5 atoms, 243 k-points, bands at 6 k-points): 94 s on 16 vCPUs (AMD EPYC)."]}}